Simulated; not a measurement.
{"film": "amorphous In–Sn–Zn oxide (In:Sn:Zn = 1:1:1)", "defect": "a proton", "series": "Protons in whole cells of amorphous oxides, from film to film", "method": "Plane-wave PAW DFT in our DFT code, at the one k-point (¼, ¼, ¼) and at the film's own fixed lattice. r²SCAN found the structures, with the middle of a smooth cutoff at 330 eV in the searches and then at 540 eV. HSE06, DD-PBE0 and HISS are single points at those structures, at 510 eV. DD-PBE0 has 1/ε∞ = 0.256 of exact exchange, by the film's calculated ε∞, and HISS is a double range-separated hybrid. An even number of electrons was relaxed without spin, and then tested for a lower magnetic state in r²SCAN, but not in the hybrids. \"HSE06, relaxed\" has each structure converged again in HSE06. The search alone was at the k-point (½, ½, ½). A site is named by the metals about its O in the perfect film. The proton was relaxed from three starts on every O, and from more on the lower ones, with no anneal of the film. The hydride was relaxed in holes throughout the cell, and again about the lowest. A minimum or a hop wasn't kept if its atoms that move over 0.5 Å are 20 or more, and form a chain across the cell, and so join their own images. A glass can relax for good when it's disturbed. So at low or limiting minima the defect was undone and the film relaxed, and any gain of over 0.05 eV was added back there, and at each minimum that is nearer to that film than to the first. That test can miss a gain, so a low site may still owe some of its depth to one. It can also find a gain that a form hadn't taken, which puts that form too high. At −1, H was also searched throughout the cell as a hydroxyl beside two electrons that metals trap, mostly by drawing two metals together as the O between them made way, or by making room for a lone pair on any Sn, Sb or Ge. That search was at (¼, ¼, ¼), and passed over any form whose undoing left the glass itself lower. Each such form has its own correction for images. It had no hops, so how fast it arises is unknown. The table's energies are r²SCAN single points at 540 eV on the search's structures. An O's lowest minimum may also be one that the search for hops came upon, and the low sites were searched hardest. The cell's lowest were relaxed again at 540 eV. A formation energy has the Fermi level at the same method's conduction edge, with the atoms at rest, counts O from ½O₂ and H from ½H₂, and has Kumagai and Oba's correction for a charge's images, as the mean over the cell's converged structures at that charge. The level is the Fermi level at which the lowest forms that were found at the two charges tie, wherever they lie in the cell. It's counted from that edge, so one in the gap is negative. Lengths, charges and harmonic wavenumbers are r²SCAN's. A metal counts as bonded to O and to H within 2.65 and 2.45 Å for In, 2.6 and 2.35 Å for Sn and 2.5 and 2.25 Å for Zn. A bond to O is broken or made if it passes that by 0.15 Å on both sides.", "film's_making": "The film is modelled by 6 cubic and periodic cells of 150 atoms, with no surface and no hydrogen of their own. They're fully oxidised (In at +3, Sn at +4, Zn at +2), so no cation dopes them, and they have no carriers. A learned potential cooled each from a melt, at 30 K/ps from 1,900 to 700 K, at no pressure. Its cations began mixed at random, and cells so small can't show whether they would separate. 1 more of this film's cells was dropped for beginning to crystallise. r²SCAN relaxed the cells to zero pressure, though a cube keeps a shear stress, mostly of 1 to 2 GPa, and aged them: it put a vacancy (neutral, and +2) or a proton at each O, or a hydride beside each metal atom, relaxed, undid that and relaxed again, and kept forms that were over 0.04 eV lower with no O–O or metal–metal bond. A wider search can still find lower ones. A sputtered or ALD film isn't made so, and its structure may differ.", "known_errors": "The following tests are of the same methods in amorphous In–Ga–Zn oxides, and not in this film. In six cells of different compositions, r²SCAN's search for the proton went on with more starts at every O and about 70% more hops, which lowered the lowest site in one, by 0.06 eV. An anneal by a learned potential, of 32 ps at up to 900 K, then led to a deeper site in two, by 0.12 and 0.18 eV (9 and 15% of the long-range barrier), or in all six, by up to 0.5, if changes that span the cell count. None of those cells was of lowered density. Some of a site's depth in a hybrid may be a gain of the film's that r²SCAN lacks. The remaining tests were of defects at single sites in such films. Forms in five compositions were relaxed again in cells eight times as large, in r²SCAN at the lower cutoff and with no new search. Some bare vacancies then gave their electrons to the band, and fell by 0.4 to 1.5 eV (30% of r²SCAN's gap or more), so the small cell can hold forms that a film wouldn't. They were all three neutral ones whose filled level lay within 0.3 eV of the conduction edge, three of 13 from there to 0.7, and seven of nine at +1 within 0.6, but none of 13 deeper forms. With electrons kept at the defect, 39 levels moved by 0.05 eV (root mean square; 4% of that gap), and 81 formation energies by 0.06, but 20 others, in which more than five atoms move over 0.5 Å, by 0.18 (15%). At the same structures, 16 r²SCAN levels differed in VASP by 0.04 eV, and 40 formation energies by 0.07 (root mean squares; 3 and 5% of the gap). From each method's conduction edge, 29 levels lay on average 0.57 eV higher in r²SCAN than in the RPA with G₀W₀'s edge, and 0.40 higher in HSE06 (19 and 14% of G₀W₀'s gap). DD-PBE0's and HISS's differed from the RPA's by 2 and 5% of it (root mean squares), though their gaps are 17% wider. Those tests were made before the hydroxyl was searched at −1. With about twice the starts its energy stayed within 0.05 eV at 17 of 24 sites, fell at six, by up to 0.3 eV (about 25% of r²SCAN's gap), and rose at one, by 0.4. A site then also starts from the whole cell's other minima, which lowered about one in eight, by a median of 0.3 eV and up to 1.2. Others may be missed by as much. In cells eight times as large, 20 forms with two electrons trapped beside one H were relaxed again too. Five of the nine whose filled level lay over r²SCAN's conduction edge or within 0.3 eV of it gave them to the band, but none of 11 deeper ones. With their electrons kept, their levels moved by 0.05 eV (root mean square; 3% of r²SCAN's gap). With the hydroxyl, 13 r²SCAN levels differed in VASP by 0.02 eV (2% of the gap), and 11 lay on average 0.57 eV over the RPA's, HSE06's 0.36 over, DD-PBE0's 0.04 under and HISS's 0.06 over (19, 12, 1 and 2% of G₀W₀'s gap). The correction for images puts its whole charge at the H, which by a model of two point charges lowers its level by about 0.02 eV.", "lab_check": "Nothing that this method gives for defects in this film has been checked against measurements. Against six measured amorphous oxides with Sn or Mg, HSE06's gaps were on average 31% too narrow, and HISS's and DD-PBE0's 12 and 15% off (root mean squares). What follows is of the same method in oxides of In, Ga and Zn alone. We found no measured thermodynamic level or formation energy of this defect in an amorphous film, so those and their trends with composition are unchecked. r²SCAN and HSE06 make H a shallow donor in crystalline ZnO, In₂O₃ and β-Ga₂O₃, as H or muonium is observed to be, while DD-PBE0 and HISS put its (+1/−1) level 0.3 eV under β-Ga₂O₃'s conduction edge. In dense amorphous InGaZnO₄ each method makes the lowest H⁺ stabler than the lowest H⁻ up to the conduction edge, in all eight cells, and in HSE06 no neutral atom was stable at any of 58 sites, as measured carriers and muons imply. A hydroxyl beside two trapped electrons, which was searched after that check, is stabler than the cell's lowest H⁺ at the edge in one of them in DD-PBE0 and HISS, and in none in r²SCAN or HSE06. With no bar set, H⁻'s filled level there (at the 50 or so sites where it stood out from the valence band) was on average 27% shallower in HSE06 than a measured state that grows with H but may be OH's, and 3 to 6% deeper in HISS and DD-PBE0. Five of hydrogen's harmonic wavenumbers in crystalline ZnO and In₂O₃ were 5.3% from measured ones in r²SCAN (root mean square, with the stretches' anharmonicity taken out), which just misses our bar of 5%. HSE06's gap of amorphous InGaZnO₄ is 21% under measured ones, and DD-PBE0's and HISS's are 8 to 9% over.", "cell": {"name": "cell 1", "atoms": "In20 Sn20 Zn20 O90", "side_Å": 12.37, "film's_density_g/cm³": 6.49, "defects_per_cm³": "5e+20"}, "table_in_r²SCAN": {"columns": "the O and its metals; and at its lowest minimum, H's distances to that O and to the next in Å, the furthest move of an atom of the film in Å, and the energy. Energies are in eV, over the table's lowest.", "rows": ["60 In2Sn 0.988 1.80 0.4 1.25", "61 In2Sn2 1.013 1.56 0.4 1.23", "62 In2SnZn 1.020 1.63 0.3 1.11", "63 InSnZn2 1.016 1.54 1.5 0.79", "64 In2Sn 0.981 1.96 1.2 0.81", "65 InSn2Zn 0.973 2.22 0.6 0.76", "66 InZn3 0.990 1.75 1.0 0.69", "67 In2Sn 0.997 1.83 0.3 1.29", "68 In2Sn 0.970 2.55 0.6 1.42", "69 InSnZn2 1.011 1.62 0.3 0.55", "70 In3Zn 1.028 1.54 0.6 1.09", "71 In4 1.006 1.66 0.6 1.29", "72 In2SnZn 0.973 2.59 0.5 1.29", "73 In2Sn2 1.016 1.57 0.3 1.31", "74 In2SnZn 0.968 1.99 1.0 1.05", "75 InZn3 0.984 1.79 1.5 0.49", "76 In2SnZn 0.996 1.68 1.4 0.71", "77 InSn2Zn 0.999 1.59 1.1 1.11", "78 In2SnZn 0.982 2.06 1.1 1.36", "79 Sn2Zn 1.045 1.47 0.4 1.29", "80 Sn3Zn 1.015 1.58 0.7 1.43", "82 Sn3 0.977 2.09 0.3 1.58", "83 InSnZn2 0.984 1.89 1.2 0.96", "84 InSn2Zn 0.997 1.67 0.5 1.31", "85 InSn2 0.985 1.96 0.4 1.41", "86 InSnZn 0.975 2.25 0.7 0.76", "87 InSn3 0.981 1.95 1.0 1.42", "88 InSn2 1.012 1.58 1.4 0.55", "89 InSnZn2 0.992 1.87 1.0 1.04", "90 In2Zn2 1.012 1.65 1.9 0.83", "91 InSn2Zn 1.025 1.54 0.8 0.99", "92 InSnZn 1.029 1.65 0.7 0.77", "93 InSnZn2 0.971 2.33 0.8 1.22", "94 Sn2Zn 0.968 2.44 1.7 0.77", "95 InSn2 0.982 2.04 0.5 1.33", "96 In2Sn 1.009 1.61 0.8 0.98", "97 InSn2Zn 1.001 1.67 1.1 1.09", "98 InSnZn 0.976 2.15 0.7 0.62", "99 In2Zn2 1.018 1.60 0.7 1.12", "100 InSn2 0.976 2.04 0.5 1.30", "101 In2SnZn 0.980 1.95 1.3 0.97", "102 InSn2 0.976 2.32 0.6 1.04", "103 In2SnZn 1.001 1.58 1.1 0.55", "104 In2Sn 0.965 2.35 0.2 1.29", "105 In2Zn2 1.043 1.45 1.5 0.44", "106 InSnZn2 0.980 2.15 0.9 1.25", "107 Sn3 1.028 1.56 0.4 0.65", "108 InSnZn 0.982 2.03 0.7 0.74", "109 InSnZn 0.981 1.98 1.1 0.70", "110 InSn2Zn 0.990 1.81 0.6 1.62", "111 InSnZn 1.094 1.33 0.5 0.32", "112 InSnZn 1.023 1.55 0.7 0.64", "113 Sn2Zn 1.029 1.52 0.4 1.05", "114 InSn2 1.015 1.61 0.3 1.47", "116 Sn2Zn 1.020 1.60 0.5 1.26", "117 In3Zn 0.992 1.72 0.8 0.64", "118 Sn2Zn 1.004 1.56 0.6 0.98", "119 Sn2Zn 0.984 2.03 0.2 1.12", "120 InSnZn 0.977 2.51 1.6 1.19", "121 Zn4 0.968 2.37 1.8 0.63", "122 InSn2 0.970 2.16 0.2 1.79", "123 InSn2 0.975 2.38 0.4 1.28", "124 Sn2Zn2 0.989 1.83 1.7 0.83", "125 In2SnZn 0.989 1.92 1.1 1.42", "126 Sn3 0.975 2.24 0.3 1.01", "127 InSn2 0.988 1.73 0.2 1.17", "128 InSn2 0.968 2.44 0.5 1.06", "129 InZn2 0.978 2.21 0.7 0.68", "130 Sn3 1.003 1.63 0.4 0.92", "131 In2Zn 1.031 1.46 1.2 0.00", "132 In2SnZn 1.020 1.62 1.2 1.28", "133 In2SnZn 0.988 1.94 0.8 1.18", "134 InSnZn2 1.024 1.68 0.8 1.02", "135 InSn3 1.060 1.53 0.7 1.47", "136 Sn2Zn2 0.988 1.96 0.9 1.50", "137 In2Zn2 0.983 1.98 0.7 0.87", "138 SnZn3 1.009 1.71 2.0 1.28", "139 In2Sn2 0.982 2.04 1.4 1.70", "140 In3Sn 0.981 2.03 1.2 1.47", "141 In2Zn2 1.000 1.67 0.7 1.06", "142 In2Zn2 1.000 1.59 0.9 0.73", "143 In3Zn 0.980 2.02 0.3 1.76", "144 InSn2Zn 0.996 1.71 0.8 1.61", "145 Sn2Zn2 0.980 1.92 0.7 1.09", "146 SnZn2 1.031 1.46 0.3 0.25", "147 In2Sn 0.976 2.04 0.7 0.56", "148 In2Sn 1.035 1.49 0.7 0.64", "149 InSnZn 0.974 2.17 0.5 0.77"], "mean_eV": 1.04, "standard_deviation_eV": 0.36, "mean_by_metals_eV": {"InSnZn": "0.72 at 9 sites", "In2Zn2": "0.84 at 6 sites", "InSnZn2": "0.98 at 7 sites", "In2Sn": "1.03 at 8 sites", "Sn3": "1.04 at 4 sites", "Sn2Zn": "1.08 at 6 sites", "In2SnZn": "1.09 at 10 sites", "Sn2Zn2": "1.14 at 3 sites", "In3Zn": "1.16 at 3 sites", "InSn2Zn": "1.21 at 7 sites", "InSn2": "1.24 at 10 sites", "In2Sn2": "1.41 at 3 sites"}}, "O_on_which_no_minimum_was_kept": {"In2SnZn": 1, "InSn2": 1}, "cell's_gap_eV": {"r²SCAN": 0.94, "HSE06": 1.99, "DD-PBE0": 2.75, "HISS": 2.98, "HSE06, relaxed": 2.05}, "lowest_at_charge_+1": [{"site": "O 131 (In2Zn)", "its_metals_in_the_perfect_film_(and_how_many_O_each_has)": "Zn at 1.95 Å (5 O), In at 2.07 Å (6 O), In at 2.19 Å (6 O)", "hydrogen_is": "a hydroxyl", "hydrogen": [{"nearest_O_Å": 1.03, "next_O_Å": 1.46, "between_those_O_Å": 2.48, "nearest_O's_metals": "Zn at 1.98 Å (4 O), In at 2.16 Å (6 O), In at 2.21 Å (6 O)", "Bader_charge_e": 0.63}], "H's_wavenumbers_cm⁻¹": [2464, 1232, 1128], "film's_change": {"furthest_move": "O by 1.22 Å", "move_over_0.5_Å": "4 O, 1 Sn and 1 Zn", "bonds_broken": "1 In–O, 2 Sn–O and 4 Zn–O", "bonds_made": "2 In–O, 1 Sn–O and 3 Zn–O"}, "atoms_within_3.5_Å_xyz": "H 0.00 0.00 0.00; O 0.95 -0.07 -0.39; O -1.21 0.03 0.83; Zn 1.78 -0.60 1.34; In -1.59 2.01 0.57; O -0.46 -2.58 -0.25; In 1.07 -1.91 -1.61; Sn -2.08 -1.73 0.67; In 2.00 1.38 -1.58; O -2.16 1.31 -1.61; O 1.51 2.73 -0.05; O 0.93 -2.15 2.15; O 1.88 0.91 2.54; Zn -2.06 -0.54 -2.52; O -0.42 -1.35 -3.04", "formation_energy_eV": {"r²SCAN": -1.74, "HSE06": -1.67, "DD-PBE0": -1.36, "HISS": -1.44, "HSE06, relaxed": -1.62}}, {"site": "O 131 (In2Zn)", "its_metals_in_the_perfect_film_(and_how_many_O_each_has)": "Zn at 1.95 Å (5 O), In at 2.07 Å (6 O), In at 2.19 Å (6 O)", "hydrogen_is": "a hydroxyl", "hydrogen": [{"nearest_O_Å": 0.988, "next_O_Å": 1.66, "between_those_O_Å": 2.62, "nearest_O's_metals": "Zn at 1.99 Å (5 O), In at 2.16 Å (6 O), In at 2.23 Å (6 O)", "Bader_charge_e": 0.62}], "H's_wavenumbers_cm⁻¹": [3216, 1023, 959], "film's_change": {"furthest_move": "In by 0.32 Å"}, "atoms_within_3.5_Å_xyz": "H 0.00 0.00 0.00; O 0.88 -0.06 -0.45; O -1.20 -0.02 1.15; Zn 1.97 -0.57 1.13; O -0.49 -2.57 -0.20; In -1.61 2.02 0.60; In 1.03 -1.95 -1.64; Sn -2.17 -1.78 0.68; In 1.98 1.39 -1.61; O -2.19 1.30 -1.53; O 1.38 0.77 2.55; O 1.02 -1.96 2.13; O 1.57 2.67 0.00; Sn -0.21 -0.69 3.02; O -0.46 -1.27 -3.01; Zn -2.11 -0.51 -2.50; O 2.69 -2.21 -0.21", "formation_energy_eV": {"r²SCAN": -1.66, "HSE06": -1.53, "DD-PBE0": -1.22, "HISS": -1.23, "HSE06, relaxed": -1.49}}, {"site": "O 131 (In2Zn)", "its_metals_in_the_perfect_film_(and_how_many_O_each_has)": "Zn at 1.95 Å (5 O), In at 2.07 Å (6 O), In at 2.19 Å (6 O)", "hydrogen_is": "a hydroxyl", "hydrogen": [{"nearest_O_Å": 0.989, "next_O_Å": 1.64, "between_those_O_Å": 2.61, "nearest_O's_metals": "Zn at 2.00 Å (5 O), In at 2.16 Å (6 O), In at 2.21 Å (6 O)", "Bader_charge_e": 0.62}], "H's_wavenumbers_cm⁻¹": [3183, 1037, 972], "film's_change": {"furthest_move": "Zn by 0.61 Å", "move_over_0.5_Å": "1 Zn", "bonds_broken": "2 Zn–O", "bonds_made": "1 Zn–O"}, "atoms_within_3.5_Å_xyz": "H 0.00 0.00 0.00; O 0.87 -0.07 -0.46; O -1.20 -0.03 1.13; Zn 1.98 -0.57 1.13; O -0.49 -2.59 -0.20; In -1.62 2.01 0.60; In 1.04 -1.94 -1.62; Sn -2.16 -1.79 0.67; In 1.95 1.39 -1.63; O -2.18 1.27 -1.51; O 1.36 0.78 2.51; O 1.46 2.66 -0.02; O 1.03 -1.96 2.12; Sn -0.20 -0.70 2.99; O -0.46 -1.36 -3.02; Zn -2.11 -0.57 -2.53; O 2.68 -2.22 -0.20", "formation_energy_eV": {"r²SCAN": -1.66, "HSE06": -1.53, "DD-PBE0": -1.21, "HISS": -1.2, "HSE06, relaxed": -1.48}}, {"site": "O 131 (In2Zn)", "its_metals_in_the_perfect_film_(and_how_many_O_each_has)": "Zn at 1.95 Å (5 O), In at 2.07 Å (6 O), In at 2.19 Å (6 O)", "hydrogen_is": "a hydroxyl", "hydrogen": [{"nearest_O_Å": 0.987, "next_O_Å": 1.67, "between_those_O_Å": 2.62, "nearest_O's_metals": "Zn at 2.00 Å (5 O), In at 2.15 Å (6 O), In at 2.21 Å (6 O)", "Bader_charge_e": 0.62}], "H's_wavenumbers_cm⁻¹": [3233, 1026, 949], "film's_change": {"furthest_move": "Zn by 0.65 Å", "move_over_0.5_Å": "2 Zn", "bonds_broken": "3 Zn–O", "bonds_made": "3 Zn–O"}, "atoms_within_3.5_Å_xyz": "H 0.00 0.00 0.00; O 0.88 -0.07 -0.45; O -1.19 -0.05 1.16; Zn 1.98 -0.58 1.14; O -0.47 -2.59 -0.18; In -1.68 1.97 0.60; In 1.05 -1.95 -1.61; O -2.05 1.19 -1.43; In 1.92 1.39 -1.63; Sn -2.15 -1.80 0.69; O 1.36 0.77 2.51; O 1.40 2.67 -0.04; O 1.04 -1.97 2.14; Sn -0.20 -0.71 3.01; Zn -2.08 -0.57 -2.49; O -0.44 -1.38 -3.01; O 2.68 -2.23 -0.19", "formation_energy_eV": {"r²SCAN": -1.64, "HSE06": -1.49, "DD-PBE0": -1.17, "HISS": -1.13, "HSE06, relaxed": -1.43}}], "lowest_H⁻_at_charge_−1,_from_158_starts": [{"hydrogen_is": "H on metal", "hydrogen": [{"nearest_O_Å": 2.537, "its_metals": "Zn at 1.62 Å (5 O), Zn at 1.83 Å (4 O)", "Bader_charge_e": -0.44}], "H's_wavenumbers_cm⁻¹": [1661, 806, 508], "film's_change": {"furthest_move": "O by 1.77 Å", "move_over_0.5_Å": "2 O and 2 Zn", "bonds_broken": "1 Sn–O and 2 Zn–O", "bonds_made": "1 In–O and 2 Zn–O"}, "atoms_within_3.5_Å_xyz": "H 0.00 0.00 0.00; Zn -1.30 0.66 -0.71; Zn 1.67 -0.25 0.71; Zn -0.39 -2.35 -0.23; O 1.54 -2.01 -0.23; O -1.21 -1.34 -1.81; O 1.64 1.70 1.11; O -1.01 0.86 2.33; O 1.09 -1.08 2.45; O -0.97 2.74 0.13; O -1.69 -2.19 1.25; O -0.40 1.36 -2.74; O -3.07 0.29 0.36; Sn -0.89 -1.06 2.78; Sn -0.03 2.56 1.98", "formation_energy_eV": {"r²SCAN": 1.21, "HSE06": 1.25, "DD-PBE0": 0.91, "HISS": 0.97, "HSE06, relaxed": 1.18}}, {"hydrogen_is": "H on metal", "hydrogen": [{"nearest_O_Å": 2.413, "its_metals": "Zn at 1.72 Å (3 O), Sn at 1.86 Å (5 O)", "Bader_charge_e": -0.41}], "H's_wavenumbers_cm⁻¹": [1442, 1007, 860], "film's_change": {"furthest_move": "O by 1.15 Å", "move_over_0.5_Å": "10 O and 1 Sn", "bonds_broken": "3 In–O, 3 Sn–O and 4 Zn–O", "bonds_made": "2 In–O, 2 Sn–O and 2 Zn–O"}, "atoms_within_3.5_Å_xyz": "H 0.00 0.00 0.00; Zn -0.20 0.85 -1.48; Sn 1.56 0.05 1.02; O 1.10 -2.14 0.18; O 0.31 1.27 2.14; O 0.26 2.58 -0.38; O 2.59 0.34 -0.67; O -2.58 0.81 0.82; O 0.94 -0.36 -2.67; O -2.18 -2.17 0.31; In -1.63 0.40 2.61; O -1.70 0.62 -2.59; In -0.50 -2.93 1.56; In 1.00 -2.59 -2.11; O 2.16 -1.26 2.45", "formation_energy_eV": {"r²SCAN": 1.27, "HSE06": 1.12, "DD-PBE0": 0.77, "HISS": 0.46, "HSE06, relaxed": 1.02}}], "level_(+1/−1)_with_H⁻_alone_at_−1,_from_the_conduction_edge_eV": {"r²SCAN": 1.48, "HSE06": 1.4, "DD-PBE0": 1.06, "HISS": 0.95, "HSE06, relaxed": 1.32}, "methods_agree_on_its_sign": true, "lowest_hydroxyls_beside_two_trapped_electrons_at_charge_−1,_from_399_starts": [{"hydrogen_is": "a hydroxyl", "hydrogen": [{"nearest_O_Å": 0.998, "next_O_Å": 1.7, "between_those_O_Å": 2.67, "nearest_O's_metals": "Sn at 2.08 Å (6 O), Zn at 2.19 Å (5 O), In at 2.40 Å (6 O)", "Bader_charge_e": 0.64}], "trapped_electrons": {"of_the_highest_filled_level": "Sn with 3 O has 30% (and gains 0.98 e)"}, "H's_wavenumbers_cm⁻¹": [3086, 1103, 917], "film's_change": {"furthest_move": "Sn by 2.12 Å", "move_over_0.5_Å": "1 Sn, 1 Zn and 2 O", "bonds_broken": "1 In–O, 3 Sn–O and 3 Zn–O", "bonds_made": "2 Zn–O"}, "atoms_within_3.5_Å_xyz": "H 0.00 0.00 0.00; O 0.16 0.47 0.86; O -0.02 -0.40 -1.66; O -0.45 -2.59 -0.07; Sn -1.12 0.25 2.49; Zn 0.40 2.64 0.76; O 0.74 2.50 -1.21; Zn 2.08 -0.77 -1.87; In 2.48 0.57 1.46; In -0.26 1.39 -2.65; O 2.20 -1.44 1.56; O 2.98 0.48 -0.68; O -2.82 0.38 1.29; Sn -0.94 -2.09 -2.20; O -2.80 -1.47 -1.37; O -0.05 2.17 2.68", "formation_energy_eV": {"r²SCAN": 0.67, "HSE06": 0.58, "DD-PBE0": 0.27, "HISS": 0.46, "HSE06, relaxed": 0.51}, "notes": ["Here, in r²SCAN and HSE06, the highest filled level lies over the conduction edge or within 0.3 eV of it, so in a larger cell the band may take its electrons.", "The film doesn't go back once this form is undone, but in r²SCAN stays 0.82 eV over where it began, which could hide a gain of its own."]}, {"hydrogen_is": "a hydroxyl", "hydrogen": [{"nearest_O_Å": 0.981, "next_O_Å": 1.96, "between_those_O_Å": 2.9, "nearest_O's_metals": "Zn at 2.09 Å (4 O), Zn at 2.11 Å (5 O), Sn at 2.19 Å (6 O)", "Bader_charge_e": 0.6}], "trapped_electrons": {"of_the_highest_filled_level": "Sn with 3 O has 29% (and gains 1.00 e)"}, "H's_wavenumbers_cm⁻¹": [3455, 1050, 846], "film's_change": {"furthest_move": "Sn by 1.98 Å", "move_over_0.5_Å": "1 Sn, 2 O and 2 In", "bonds_broken": "2 In–O, 2 Sn–O and 1 Zn–O", "bonds_made": "2 In–O"}, "atoms_within_3.5_Å_xyz": "H 0.00 0.00 0.00; O -0.54 0.10 -0.81; O 1.28 -0.80 1.25; O -0.97 1.19 1.63; Zn 0.35 -1.42 -1.93; Sn -1.99 1.60 -0.15; Zn 0.33 1.61 -2.00; Zn 0.50 0.28 2.64; O 2.12 1.29 -1.08; O -0.33 2.85 -0.51; O 0.72 -2.79 -0.63; In 3.08 -0.42 0.19; Sn -2.72 -1.71 0.52; O -3.35 0.10 -0.20; O 1.07 -0.15 -3.19; Sn 1.30 -2.87 1.38", "formation_energy_eV": {"r²SCAN": 0.7, "HSE06": 0.42, "DD-PBE0": 0.1, "HISS": 0.07, "HSE06, relaxed": 0.36}, "notes": ["The film doesn't go back once this form is undone, but in r²SCAN stays 1.14 eV over where it began, which could hide a gain of its own."]}, {"hydrogen_is": "a hydroxyl", "hydrogen": [{"nearest_O_Å": 0.988, "next_O_Å": 1.77, "between_those_O_Å": 2.75, "nearest_O's_metals": "Zn at 2.00 Å (4 O), Sn at 2.07 Å (5 O), Zn at 2.44 Å (4 O)", "Bader_charge_e": 0.61}], "trapped_electrons": {"of_the_highest_filled_level": "In with 3 O has 21% (and gains 0.67 e), Sn with 5 O has 11% (and gains 0.36 e)", "closest_of_those_metals": "In–Sn at 2.87 Å, against 3.18 in the perfect film"}, "H's_wavenumbers_cm⁻¹": [3254, 1143, 906], "film's_change": {"furthest_move": "O by 1.13 Å", "move_over_0.5_Å": "2 O and 1 In", "bonds_broken": "3 In–O", "bonds_made": "1 In–O and 1 Zn–O"}, "atoms_within_3.5_Å_xyz": "H 0.00 0.00 0.00; O 0.32 -0.08 0.93; O -0.60 0.29 -1.64; O -1.06 -1.98 -0.12; Zn 0.67 -2.05 0.96; Sn 1.46 1.58 1.40; In -2.48 -0.56 -0.96; O -2.48 -0.13 1.20; O 1.39 2.39 -0.46; Zn -1.38 1.06 2.25; O 1.81 -1.47 -1.77; Sn 0.03 2.23 -1.93; O -0.59 2.58 1.44; Sn 0.52 -0.70 -3.11; O 3.24 0.66 0.59", "formation_energy_eV": {"r²SCAN": 0.81, "HSE06": 0.6, "DD-PBE0": 0.28, "HISS": 0.32, "HSE06, relaxed": 0.56}, "notes": ["Here, in r²SCAN, the highest filled level lies over the conduction edge or within 0.3 eV of it, so in a larger cell the band may take its electrons."]}], "that_level_with_the_lower_of_H⁻_and_a_hydroxyl_beside_two_trapped_electrons_eV": {"r²SCAN": 1.21, "HSE06": 1.05, "DD-PBE0": 0.73, "HISS": 0.75, "HSE06, relaxed": 0.99}, "methods_agree_on_that_one's_sign": true, "note_on_it": "In r²SCAN it rests on a shallow trap, whose electrons the band may take in a larger cell.", "notes": ["The defect was undone at 51 minima of charge +1, and gains of up to 0.14 eV were added back at 3 of all 343."], "run_times": ["rough r²SCAN relaxations of a search, in our DFT code, 178 runs (150 to 151 atoms): 71 to 2,242 s each on 4 vCPUs (AMD EPYC, Intel Xeon).", "r²SCAN single points at the search's sites, with the search for lower states, in our DFT code, 5 runs (151 atoms): 15 to 127 s each on one H100.", "r²SCAN relaxation and single point, in our DFT code, 12 runs (150 to 151 atoms): 120 to 675 s each on 8 vCPUs (AMD EPYC, Intel Xeon).", "single points in HSE06, DD-PBE0, HISS, with the search for lower states, in our DFT code, 21 runs (150 to 151 atoms): 37 to 72 s each on one H100.", "HSE06 relaxation and single point, in our DFT code, 10 runs (150 to 151 atoms): 23 to 39 s each on one H100.", "single points in r²SCAN, HSE06, DD-PBE0, HISS, with the search for lower states, in our DFT code (150 atoms): 114 s on one H100.", "single points in HSE06, with the search for lower states, in our DFT code (150 atoms): 37 s on one H100.", "the whole cell's rough r²SCAN force constants, by finite differences, in our DFT code, 15 runs (151 atoms): 108 to 175 s each on one H100.", "r²SCAN saddle search and single point, in our DFT code, 11 runs (151 atoms): 176 to 850 s each on 8 vCPUs (AMD EPYC, Intel Xeon).", "HSE06 saddle search and single point, in our DFT code, 11 runs (151 atoms): 30 to 61 s each on one H100.", "the molecule H₂ in each method, in our DFT code (2 atoms): 73 s on one H200.", "r²SCAN force constants by finite differences, in our DFT code, 9 runs (151 atoms): 287 to 957 s each on 8 vCPUs (AMD EPYC, Intel Xeon)."]}